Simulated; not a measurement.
{"material": "amorphous SiO₂/largely crystalline HfO₂ with an oxide layer of 75% Zr and 25% La", "family": "dipole layers between amorphous silica and largely crystalline hafnia", "design": {"dopant": "La", "codopant": "Zr", "share": 75}, "added_cations_1e14_per_cm2": {"La": 1.81, "Zr": 5.44}, "method": "Learned potentials made this structure. NEP89 quenched the two films, and PET-MAD relaxed them, and then, with every mass set to 25 u, melted the middle of the stack at 5000 K, held it at 3200 K for 4.5 ps, cooled it to 1400 K in 9 ps and then to 100 K, and relaxed it. r²SCAN at 500 eV (PAW, Γ point, dipole correction) then relaxed it for up to 12 steps, towards 0.12 eV/Å. Atoms tagged 0 stayed where the potentials put them, and those tagged 2 moved as one body. The undoped stacks' and crystalline oxides' values were calculated beforehand in the DFT code, with the same PAW files. A threshold shift is the vacuum step of a blank, which is the same stack with a layer of HfO₂, less this stack's.", "check_against_measurements": "This method missed its check: for six elements, differences between mean shifts were 0.32 V off, where 0.25 was allowed and predicting no change gives 0.44. That supports a large change's direction, and not its size. The other quantities are unchecked. No measured shift was compared for Zr.", "limits": "There is no silicon channel, gate metal or fixed charge, and the layer was put at the interface by hand. The potentials have no explicit long-range electrostatics. PET-MAD's energies favour large dipoles more than r²SCAN's do, so it probably exaggerates differences between layers. The slab's free faces can set its gap. The melt's height is fixed by an assumed volume for each oxide, which the added thickness mostly repeats.", "note": "This is one small glass. Its step scatters from glass to glass by 0.6 to 1.2 V, depending on the layer, so only the mean of many is a prediction. A state's shares are as the DFT code divides it among the atoms, and another division would give other shares.", "zero_of_the_shifts": "The blank only adds HfO₂ to HfO₂, which should shift nothing, yet its vacuum step lies 0.26 ± 0.05 V from that of the stack with no layer, for an unknown cause. So the zero of these shifts is unsure by about that much, and those from the blank were mostly more negative than the measured ones. This layer's mean shift is negative from the blank and positive from the stack with no layer, so the calculation doesn't show which way it moves a threshold.", "threshold_shift_of_all_cells_V": {"mean": -0.254, "standard_error": 0.067, "cells": 128, "mean_from_the_stack_with_no_layer": 0.01}, "r2SCAN": {"vacuum_step_hafnia_less_silica_eV": -1.617, "slab_gap_eV": 4.136, "highest_filled_state_shares": {"O": 0.95, "Si": 0.0, "Hf": 0.02, "Zr": 0.03, "La": 0.0}, "lowest_empty_state_shares": {"O": 0.35, "Si": 0.01, "Hf": 0.03, "Zr": 0.55, "La": 0.07}, "threshold_shift_V": -0.327, "largest_force_left_eV_per_angstrom": 0.072, "dopants": {"La": {"effective_coordination_number": 6.09, "oxygen_bond_angstrom": 2.47, "share_of_its_oxygens_on_Si": 0.46, "share_of_its_oxygens_on_Hf": 0.54}, "Zr": {"effective_coordination_number": 5.02, "oxygen_bond_angstrom": 2.077, "share_of_its_oxygens_on_Si": 0.54, "share_of_its_oxygens_on_Hf": 0.29}}, "Si_O_Si_bridges": 42, "oxygens_on_one_Si": 12, "O_O_bonds": 0}, "structure_from_the_learned_potentials": {"cell_angstrom": [10.5, 10.5, 29.0], "elements": "O O O O O Si Si O Si Si Si Si O O O O O O Si O O O Si O Si Si O Si Si O O O O O O Si O O O O Si O O O O Si Si Si O O O Si Si Si O O O O O O O Si O O O Si O O Si Si O O Hf Hf O Hf Hf O Hf O O O O O Hf O O O O Hf O O Hf Hf Hf Hf Hf O Hf O O Hf Hf O O O O O O O O Hf O O Hf O Hf O O O O O Hf O O Hf O O O O O Hf O O O O Hf O Hf O O O Hf O O O O O O O O Zr O Zr La Zr La O O O Zr Zr O Zr O O O", "tags": "11100010101011010011110001001100010111001110101101010011110111000111000021212112221112111112212111112221211122222222222121111112212221112112122211111111111111111111111", "positions_angstrom": [[7.365, 0.872, 9.644], [1.456, 8.252, 10.0], [8.533, 4.3, 13.157], [3.056, 2.138, 5.193], [9.836, 2.84, 7.485], [6.588, 8.017, 8.442], [7.546, 5.525, 12.781], [6.633, 6.939, 7.238], [2.919, 8.246, 9.298], [5.746, 5.693, 6.75], [6.216, 1.555, 10.562], [9.728, 3.36, 5.931], [9.012, 9.675, 10.505], [2.537, 0.536, 11.233], [7.892, 8.933, 8.287], [9.984, 3.989, 10.658], [4.562, 0.267, 6.36], [6.863, 2.815, 7.425], [7.527, 6.362, 10.611], [1.511, 2.782, 11.911], [5.55, 2.765, 9.731], [6.507, 7.375, 9.908], [1.737, 2.535, 6.026], [1.404, 1.349, 7.102], [3.181, 6.99, 6.605], [0.988, 7.654, 11.447], [0.522, 5.616, 8.434], [4.098, 9.515, 7.226], [9.542, 9.914, 12.036], [3.93, 9.43, 12.81], [2.936, 9.624, 8.378], [5.341, 8.984, 8.116], [10.031, 4.957, 6.056], [10.43, 0.783, 11.942], [1.696, 6.51, 6.204], [1.176, 1.432, 11.112], [3.944, 8.096, 10.575], [2.262, 7.388, 12.43], [3.284, 7.019, 8.24], [5.412, 4.876, 8.111], [3.939, 0.322, 11.969], [0.7, 1.573, 9.567], [6.723, 5.146, 11.391], [1.871, 3.975, 6.795], [0.364, 6.216, 11.088], [6.883, 3.196, 5.831], [0.822, 4.618, 15.682], [10.173, 5.362, 9.85], [3.531, 8.483, 6.104], [1.62, 3.164, 15.88], [0.426, 2.668, 5.07], [3.779, 7.898, 12.192], [5.512, 3.273, 8.225], [0.095, 1.511, 8.058], [6.89, 8.412, 15.047], [6.516, 2.214, 12.03], [0.042, 8.653, 12.269], [9.817, 4.874, 16.311], [6.562, 4.777, 5.701], [4.441, 1.242, 13.276], [8.505, 10.056, 13.269], [8.437, 10.239, 9.096], [9.449, 0.382, 7.96], [4.343, 6.039, 6.025], [8.344, 2.953, 5.223], [5.768, 2.236, 13.489], [8.68, 5.987, 9.541], [4.803, 7.005, 13.035], [0.892, 5.282, 6.896], [4.426, 1.811, 5.983], [4.299, 2.592, 7.407], [5.72, 2.302, 5.135], [7.417, 1.768, 23.5], [0.422, 2.686, 19.818], [2.164, 0.624, 23.919], [0.397, 7.998, 19.843], [3.916, 1.774, 23.499], [5.622, 9.391, 20.061], [9.212, 0.13, 18.431], [2.161, 5.878, 23.927], [0.413, 3.027, 21.92], [9.164, 8.317, 23.868], [9.31, 0.157, 16.183], [9.19, 9.415, 20.207], [3.988, 2.639, 19.792], [5.668, 0.624, 23.922], [2.303, 4.121, 20.286], [2.133, 6.843, 20.123], [3.843, 3.857, 18.065], [7.463, 2.771, 19.703], [7.498, 1.367, 18.094], [0.411, 5.553, 22.112], [3.912, 7.028, 23.497], [2.161, 0.125, 18.638], [9.164, 9.685, 22.39], [5.722, 5.453, 18.443], [7.439, 8.002, 19.725], [5.665, 4.162, 20.091], [9.238, 5.387, 18.505], [5.707, 6.871, 19.944], [9.162, 5.876, 23.93], [0.413, 1.77, 23.5], [5.665, 9.689, 22.394], [3.964, 1.055, 18.442], [5.664, 5.88, 23.926], [2.116, 9.407, 20.311], [0.512, 6.63, 18.206], [2.145, 1.639, 20.056], [7.416, 0.302, 22.102], [5.663, 3.066, 23.874], [9.165, 3.062, 23.882], [2.163, 9.691, 22.39], [2.16, 8.319, 23.863], [0.413, 8.279, 21.91], [7.414, 7.025, 23.499], [0.413, 0.306, 22.104], [9.163, 4.435, 22.407], [7.423, 3.025, 21.921], [5.66, 8.32, 23.869], [3.435, 8.977, 18.193], [3.914, 8.28, 21.911], [0.473, 4.115, 18.462], [2.155, 5.343, 18.705], [9.182, 6.855, 19.969], [9.193, 1.6, 19.927], [5.845, 0.171, 18.348], [5.794, 1.638, 19.955], [7.418, 8.274, 21.912], [3.913, 5.552, 22.114], [5.271, 5.414, 16.309], [3.917, 0.306, 22.106], [5.664, 4.44, 22.404], [2.166, 3.065, 23.874], [3.861, 6.444, 18.322], [9.096, 4.176, 20.201], [7.461, 6.545, 18.16], [0.412, 7.027, 23.496], [0.459, 1.357, 18.056], [3.906, 7.937, 19.821], [9.162, 0.619, 23.92], [7.539, 9.334, 18.208], [7.416, 5.552, 22.113], [2.161, 4.438, 22.403], [3.916, 3.028, 21.917], [0.439, 9.268, 18.258], [9.984, 2.535, 14.415], [4.019, 1.945, 15.923], [5.259, 3.576, 14.233], [7.505, 4.057, 18.052], [6.946, 5.773, 14.247], [6.894, 1.623, 14.514], [3.716, 0.073, 15.214], [2.144, 10.389, 16.54], [10.488, 3.764, 12.723], [1.988, 7.963, 16.591], [3.798, 3.802, 15.951], [7.827, 3.784, 15.413], [8.193, 6.863, 12.05], [1.919, 0.627, 14.268], [5.679, 10.433, 16.296], [5.483, 7.103, 14.934], [0.643, 1.306, 15.555], [0.822, 4.992, 14.101], [7.61, 10.249, 15.107], [3.861, 8.392, 15.372], [5.1, 0.408, 10.86], [2.097, 5.463, 16.387]]}, "structure_after_r2SCAN": {"cell_angstrom": [10.5, 10.5, 29.0], "elements": "O O O O O Si Si O Si Si Si Si O O O O O O Si O O O Si O Si Si O Si Si O O O O O O Si O O O O Si O O O O Si Si Si O O O Si Si Si O O O O O O O Si O O O Si O O Si Si O O Hf Hf O Hf Hf O Hf O O O O O Hf O O O O Hf O O Hf Hf Hf Hf Hf O Hf O O Hf Hf O O O O O O O O Hf O O Hf O Hf O O O O O Hf O O Hf O O O O O Hf O O O O Hf O Hf O O O Hf O O O O O O O O Zr O Zr La Zr La O O O Zr Zr O Zr O O O", "tags": "11100010101011010011110001001100010111001110101101010011110111000111000021212112221112111112212111112221211122222222222121111112212221112112122211111111111111111111111", "positions_angstrom": [[7.457, 0.869, 9.57], [1.447, 8.157, 9.992], [8.632, 4.22, 12.926], [3.056, 2.138, 5.193], [9.836, 2.84, 7.485], [6.588, 8.017, 8.442], [7.617, 5.431, 12.631], [6.633, 6.939, 7.238], [2.901, 8.241, 9.275], [5.746, 5.693, 6.75], [6.286, 1.501, 10.455], [9.728, 3.36, 5.931], [9.095, 9.588, 10.433], [2.638, 0.444, 11.064], [7.892, 8.933, 8.287], [9.986, 3.901, 10.461], [4.562, 0.267, 6.36], [6.863, 2.815, 7.425], [7.536, 6.344, 10.528], [1.59, 2.7, 11.793], [5.545, 2.722, 9.712], [6.494, 7.374, 9.899], [1.737, 2.535, 6.026], [1.404, 1.349, 7.102], [3.181, 6.99, 6.605], [1.03, 7.528, 11.439], [0.522, 5.616, 8.434], [4.098, 9.515, 7.226], [9.616, 9.797, 11.955], [4.044, 9.375, 12.696], [2.936, 9.624, 8.378], [5.341, 8.984, 8.116], [10.031, 4.957, 6.056], [10.572, 0.607, 11.897], [1.696, 6.51, 6.204], [1.262, 1.32, 11.053], [3.959, 8.096, 10.505], [2.341, 7.33, 12.391], [3.284, 7.019, 8.24], [5.412, 4.876, 8.111], [4.038, 0.238, 11.796], [0.71, 1.514, 9.548], [6.775, 5.078, 11.25], [1.871, 3.975, 6.795], [0.402, 6.07, 11.096], [6.883, 3.196, 5.831], [1.007, 4.564, 15.362], [10.16, 5.331, 9.783], [3.531, 8.483, 6.104], [1.799, 3.111, 15.502], [0.426, 2.668, 5.07], [3.863, 7.828, 12.104], [5.512, 3.273, 8.225], [0.095, 1.511, 8.058], [7.057, 8.266, 14.86], [6.679, 2.122, 11.895], [0.057, 8.497, 12.27], [10.009, 4.84, 15.992], [6.562, 4.777, 5.701], [4.57, 1.178, 13.061], [8.516, 9.974, 13.105], [8.484, 10.206, 9.072], [9.449, 0.382, 7.96], [4.343, 6.039, 6.025], [8.344, 2.953, 5.223], [5.9, 2.145, 13.319], [8.705, 6.016, 9.466], [4.937, 6.914, 12.836], [0.892, 5.282, 6.896], [4.426, 1.811, 5.983], [4.299, 2.592, 7.407], [5.72, 2.302, 5.135], [7.636, 1.657, 23.069], [0.638, 2.603, 19.391], [2.383, 0.513, 23.489], [0.61, 7.909, 19.428], [4.135, 1.664, 23.069], [5.834, 9.299, 19.634], [9.428, 0.053, 18.021], [2.38, 5.767, 23.497], [0.632, 2.917, 21.49], [9.383, 8.206, 23.438], [9.536, 0.069, 15.835], [9.389, 9.319, 19.779], [4.174, 2.528, 19.392], [5.888, 0.513, 23.492], [2.508, 4.008, 19.873], [2.331, 6.745, 19.738], [4.014, 3.74, 17.708], [7.683, 2.674, 19.294], [7.694, 1.302, 17.64], [0.63, 5.442, 21.682], [4.13, 6.917, 23.066], [2.359, 0.018, 18.233], [9.383, 9.574, 21.96], [5.95, 5.364, 18.094], [7.661, 7.918, 19.288], [5.886, 4.054, 19.699], [9.456, 5.312, 18.107], [5.948, 6.798, 19.557], [9.38, 5.765, 23.499], [0.632, 1.66, 23.07], [5.884, 9.578, 21.964], [4.164, 0.935, 18.066], [5.882, 5.769, 23.496], [2.318, 9.306, 19.894], [0.731, 6.566, 17.804], [2.341, 1.529, 19.652], [7.635, 0.192, 21.671], [5.882, 2.955, 23.444], [9.384, 2.952, 23.452], [2.382, 9.58, 21.96], [2.38, 8.208, 23.432], [0.632, 8.168, 21.479], [7.633, 6.914, 23.069], [0.632, 0.195, 21.674], [9.382, 4.324, 21.977], [7.642, 2.914, 21.49], [5.879, 8.209, 23.438], [3.56, 8.843, 17.772], [4.134, 8.169, 21.48], [0.698, 4.045, 18.056], [2.379, 5.272, 18.318], [9.396, 6.769, 19.561], [9.399, 1.509, 19.508], [6.044, 0.099, 18.0], [6.013, 1.547, 19.55], [7.638, 8.164, 21.482], [4.132, 5.441, 21.683], [5.43, 5.3, 16.035], [4.136, 0.195, 21.676], [5.883, 4.329, 21.974], [2.385, 2.954, 23.444], [4.101, 6.32, 17.998], [9.321, 4.074, 19.783], [7.677, 6.473, 17.747], [0.631, 6.916, 23.066], [0.667, 1.293, 17.649], [4.101, 7.838, 19.394], [9.382, 0.508, 23.49], [7.75, 9.268, 17.748], [7.635, 5.441, 21.682], [2.38, 4.327, 21.973], [4.135, 2.917, 21.487], [0.619, 9.19, 17.849], [10.115, 2.549, 14.166], [4.15, 1.838, 15.602], [5.387, 3.518, 13.972], [7.729, 3.982, 17.668], [7.069, 5.644, 14.104], [6.997, 1.529, 14.357], [3.88, -0.045, 14.908], [2.266, 10.296, 16.15], [10.593, 3.807, 12.471], [1.976, 7.903, 16.095], [3.96, 3.704, 15.618], [8.028, 3.626, 15.185], [8.225, 6.812, 11.955], [2.084, 0.573, 13.911], [5.785, 10.3, 15.971], [5.618, 6.996, 14.752], [0.819, 1.247, 15.19], [0.969, 5.029, 13.812], [7.717, 10.121, 14.967], [3.976, 8.273, 15.086], [5.21, 0.307, 10.706], [2.302, 5.397, 16.044]]}, "run_times": ["melt and quench of 2 cells with the learned potential PET-MAD, 64 runs (167 atoms): 2,457 to 5,868 s each on 4 vCPUs (AMD EPYC, Intel Xeon).", "r²SCAN relaxation, 128 runs (167 atoms): 83 to 925 s each on 16 vCPUs (AMD EPYC, Intel Xeon).", "HSE06 single point, 4 runs (167 atoms): 431 to 597 s each on 16 vCPUs (AMD EPYC)."]}